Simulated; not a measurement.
{"formula": "NiPtTaO6", "space_group": "P4_2nm", "property": "Bader charges", "method": {"name": "r²SCAN+U (U = 2.4 eV on Ni), with Bader's analysis of the density", "program": "our DFT code", "known_error": "In our tests on over 100 crystals, our DFT code's and VASP's mean charges of an element differed by 0.01 e in the median, and by about 0.3 e at most, in perchlorates, where our DFT code's match a calculation with all the electrons."}, "notes": ["A Bader charge is not an oxidation state: in a salt it's usually smaller, and in an alloy it also counts how the atoms share the space.", "Our own script averages the atoms' charges, and gives any maximum of the density on a bond between two like atoms of a non-metal or metalloid to those atoms.", "Electrons between the atoms, as in an electride, count as an atom's unless the density has a maximum there.", "The values leave out spin–orbit coupling.", "The remaining notes are on the crystal's structure and ground state.", "r²SCAN+U can choose the wrong magnetic order, or give one to a crystal that really has none."], "caution": "The crystal's structure or ground state is in some doubt; see the notes after the results.", "values": {"mean_charges_e": {"Ni": 1.43, "Pt": 1.88, "Ta": 3.03, "O": -1.06}, "mean_basin_volumes_Å3": {"Ni": 8.6, "Pt": 11.7, "Ta": 9.1, "O": 11.6}}, "structure": {"cell": {"a": 4.648, "c": 9.18}, "sites": [["Ni", "2a", 0, 0, 0], ["Pt", "2a", 0, 0, 0.3341], ["Ta", "2a", 0, 0, 0.6715], ["O", "4c", 0.1909, 0.1909, 0.5028], ["O", "4c", 0.1956, 0.1956, 0.1711], ["O", "4c", 0.2032, 0.2032, 0.8279]], "relaxed_in": "r²SCAN+U (U = 2.4 eV on Ni)", "starting_structure": "a calculated one from the Alexandria database"}, "ground_state": {"method": "r²SCAN+U", "program": "our DFT code", "energy_above_hull_meV_per_atom": 51, "magnetic_order": "ferromagnetic"}, "notes_on_the_results": {"notes": ["The remaining notes are on the crystal's structure and ground state.", "The crystal comes out as a metal with its U, which suits insulators: a U favours moments, and an order of charges or orbitals that would open a gap can be missed.", "Spin–orbit coupling takes the ground state's density of states at the Fermi level from 0.30 to 0.39 per eV per atom."]}, "run_times": {"this_property": ["Our DFT code, r²SCAN+U single point with Bader charges (18 atoms, 432 k-points, spin-polarised): 46 s on 16 vCPUs (AMD EPYC)."]}}